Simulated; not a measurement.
{"capacitor": "A film of tetragonal (P4mm) PbZr₀.₅Ti₀.₅O₃ (001), 16 cation planes thick, ending in (Zr,Ti)O₂ below and PbO above, at the polar bulk's lattice, between Ni(001) electrodes", "model": "It's a periodic stack at 0 K, which starts as one domain with abrupt, coherent interfaces, though the search may move their outermost anions. One slab of the electrode joins the film's top to the next image's bottom, which shorts the capacitor. The cell's area is 31.8 Å², each plane has 2 of the film's cations, and the electrodes are strained onto it. The alloy is one ordered arrangement, with the same composition in every layer, so its gap can differ from a random alloy's. All but three planes at each face of the film move sideways as one, so in its middle the octahedra can't tilt, nor the film polarise in its plane. Each electrode is centred on the fourfold axis of a simple perovskite's cell, and the stack is held to whatever symmetry it has.", "method": "Plane-wave PAW DFT in VASP 6.6.1 at 520 eV, with 8 irreducible k-points, Gaussian smearing of 0.15 eV and collinear spin. For each face the learned potential PET-MAD proposed structures, from the registries that keep a simple perovskite's fourfold axis, at one orientation of the electrode. Where it found several low ones, they were ranked by three DFT steps each, in a film of 9 cation planes whose middle was held as in the bulk. The whole stack's atoms and its third cell vector were then relaxed in r²SCAN+rVV10, with PET-MAD proposing the steps. Every other method is a single point on that structure. A barrier is the distance from the Fermi level to the film's band edge, extrapolated to its outermost cations along the straight line of the electrostatic potential at its middle's atoms, whose slope is the field. In a polar (001) fluorite that line is fitted with a tail from each face, which falls to 31% a plane, so its field is the one that the middle would have without the faces' distortions. r²SCAN+rVV10's edges are those of a crystal that repeats the film's middle, on a Γ-centred mesh and without spin–orbit coupling. Each other method's edges are those, moved by its difference from r²SCAN+rVV10 in the bulk. r²SCAN+rVV10, PBEsol, LDA and RPBE, whose gaps are too small, are each self-consistent in the whole stack. The values with HSE06's edges keep r²SCAN+rVV10's potential and Fermi level in the stack. HSE06's shift of the bulk's edges is calculated with the PAW file Pb_d, and everything else with Pb_d_GW. The polarisation is the Berry phase of the crystal that repeats the middle, and the displacement field adds the electrons' response to the film's field, by PBEsol's optical permittivity. A layer's offset is null where it lacks a fifth or more of the bulk's anions. A contact is a pair within 1.2 times the sum of its covalent radii, and isn't a bond where anions lie between two metals.", "known_errors": "These ideal interfaces miss our marks against measured ones, which are rough, oxidised and full of defects. Our 52 barriers with HSE06's edges are a mean of 0.6 eV (28%) off, counting three that we couldn't calculate as wholly wrong, and their changes between electrodes 0.47 eV (94%), with 71% of signs right. In GaN the Fermi level always came out too near the valence band, by up to 1.2 eV. In our own tests, HSE06 in the whole stack differed from its edges alone by a mean of 0.15 eV, and by up to 0.7 (25%). An electrode twice as thick moved two stacks' barriers by up to 0.07 eV (3%), and Quantum ESPRESSO matched VASP's PBEsol barriers to a mean of 0.01 eV (under 1%). The barriers' changes on switching also miss our mark. Eight are a mean of 0.7 eV (130%) from measured ones, which is worse than guessing no change. SrRuO₃'s screening length on BaTiO₃ is 2.1 and 3.4 times two measured ones. An electrode twice as thick moved two stacks' changes by 0.05 eV (14 and 10%). The four built-in voltages that we checked against measurements were a mean of 1.3 V (about 190%) off, and two had the wrong sign. These energies have no measured values to be checked against. Faces of nearly the same energy can have very different barriers, and the search can miss a lower one. Between HfO₂, Hf₀.₅Zr₀.₅O₂ and ZrO₂ on one electrode, beyond the usual shift between those films, 30% of the barriers differed by over 0.25 eV (14% of their mean), and the worst by 2.5 eV, which can reverse the change on switching. So such a difference may come from the face that was found, and not from the film or electrode.", "numerical_checks": {"polarised_upwards": "The relaxation took 8 DFT points, and left a largest force of 0.009 eV/Å. A finer k-mesh moves PBEsol's barriers by up to 0.015 eV (0.6% of its gap), and the voltage across the film from -0.406 to -0.397 V (by 2%).", "polarised_downwards": "The relaxation took 12 DFT points, and left a largest force of 0.011 eV/Å. A finer k-mesh moves PBEsol's barriers by up to 0.054 eV (2.3% of its gap), and the voltage across the film from 1.175 to 1.134 V (by 4%)."}, "doubts": ["Some of these results are doubtful; see the notes after them."], "the_film's_bulk": {"lattice": "stress-free", "atoms_in_its_cell": 10, "that_cell's_r²SCAN+rVV10_edges_A": [5.64, 5.64, 4.257], "angles_deg": [90.0, 90.0, 90.0], "gaps_eV": {"r²SCAN+rVV10": 2.8, "PBEsol": 2.39, "LDA": 2.34, "RPBE": 2.49, "TASK": 3.41, "HSE06": 3.51}, "the_polar_phase's_r²SCAN+rVV10_polarisation_across_the_film_uC_per_cm2": 84.5, "its_PBEsol_optical_permittivity": 6.25}, "the_electrodes": {"crystal": "fcc Ni", "face": "Ni(001)", "r²SCAN+rVV10_bulk_a_b_c_A": [3.469, 3.469, 3.469], "principal_strains_to_fit_the_film_percent": [2.8, 2.8], "atomic_planes": 6, "atoms_in_its_first_plane": {"Ni": 5}}, "on_switching": {"about": "Each electrode starts from one registry in both polarities, but this stack has no rotation axis to hold it, so its faces can slide and distort as they relax. The effective screening length is ε₀ times the barrier's change over the displacement field's, and is negative where that bonding outweighs the imperfect screening.", "the_bottom_electrode": {"electron_barrier_with_the_polarisation_pointing_away_less_towards_it_eV": {"the_methods_agree_in_sign": "yes", "PBEsol_on_a_finer_k-mesh": 1.44}}, "the_top_electrode": {"electron_barrier_with_the_polarisation_pointing_away_less_towards_it_eV": {"the_methods_agree_in_sign": "too close to tell"}, "r²SCAN+rVV10_effective_screening_length_A": 0.0}, "built-in_voltage_as_the_top's_electron_barrier_less_the_bottom's_interpolated_to_no_displacement_field_V": {"the_methods_agree_in_sign": "yes"}, "mean_of_the_two_electron_barriers_upwards_less_downwards_eV": {"r²SCAN+rVV10": 0.88, "PBEsol": 0.7, "LDA": 0.68, "RPBE": 0.73, "the_methods_agree_in_sign": "yes"}, "energy_polarised_upwards_less_downwards_J_per_m2": {"r²SCAN+rVV10": -0.57, "PBEsol": -0.4, "LDA": -0.18, "RPBE": -0.97, "the_methods_agree_in_sign": "yes", "PBEsol_on_a_finer_k-mesh": -0.41}, "r²SCAN+rVV10_voltage_on_the_top_electrode_that_would_make_both_equally_stable_to_first_order_V": 0.37}, "polarised_upwards": {"outcome": "It stays polar, with 97% of the bulk's polarisation across its middle.", "between_the_outermost_cation_planes_A": 31.94, "barriers_at_the_bottom_and_top_eV": {"HSE06's edges on r²SCAN+rVV10's line-up": {"for_electrons": [1.82, 1.36], "for_holes": [1.69, 2.15]}, "r²SCAN+rVV10": {"for_electrons": [1.52, 1.06], "for_holes": [1.29, 1.75]}, "PBEsol": {"for_electrons": [1.28, 0.87], "for_holes": [1.12, 1.52]}, "LDA": {"for_electrons": [1.25, 0.82], "for_holes": [1.09, 1.52]}, "RPBE": {"for_electrons": [1.32, 0.9], "for_holes": [1.17, 1.6]}, "PBEsol_on_a_finer_k-mesh": {"for_electrons": [1.29, 0.89], "for_holes": [1.11, 1.51]}}, "upward_field_in_the_film_MV_per_cm": {"r²SCAN+rVV10": -1.4, "PBEsol": -1.3, "LDA": -1.3, "RPBE": -1.3}, "r²SCAN+rVV10_in_the_middle": {"upward_polarisation_of_its_structure_at_no_field_uC_per_cm2": 81.9, "upward_displacement_field_uC_per_cm2": 81.1, "strain_across_the_film_percent": -0.2}, "r²SCAN+rVV10_cation_planes_from_the_bottom": {"height_A": [0.0, 2.29, 4.22, 6.55, 8.46, 10.8, 12.72, 15.06, 16.97, 19.3, 21.22, 23.55, 25.46, 27.77, 29.68, 31.94], "cations'_offset_above_their_layer's_anions_A": [0.34, 0.43, 0.35, 0.46, 0.35, 0.47, 0.35, 0.46, 0.35, 0.46, 0.35, 0.46, 0.35, 0.44, 0.36, 0.36], "that_offset_in_the_bulk_A": [0.36, 0.48, 0.36, 0.48, 0.36, 0.48, 0.36, 0.48, 0.36, 0.48, 0.36, 0.48, 0.36, 0.48, 0.36, 0.48], "states_at_the_Fermi_level_per_eV_and_cation": [0.028, 0.0047, 0.0011, 0.00012, 3.5e-05, 4.6e-06, 1.7e-06, 6.3e-07, 1e-06, 5.2e-06, 2.1e-05, 8.8e-05, 0.00054, 0.0036, 0.016, 0.12], "cations'_mean_Bader_charge_e": [2.37, 1.41, 2.46, 1.4, 2.46, 1.4, 2.46, 1.4, 2.46, 1.4, 2.46, 1.4, 2.46, 1.4, 2.45, 0.9]}, "r²SCAN+rVV10_interfaces": {"bottom": {"outermost_cations_to_the_electrode's_first_plane_A": 2.3, "that_plane's_buckling_A": 0.52, "outermost_non-metals'_heights_beyond_those_cations_A": {"O": [0.34, 0.34, 0.34, 0.34]}, "contacts_from_the_film_to_the_electrode": [{"pair": "O–Ni", "per_nm2": 12.6, "shortest_and_mean_A": [1.9, 1.9]}, {"pair": "Zr–Ni", "per_nm2": 15.7, "shortest_and_mean_A": [2.64, 3.09]}, {"pair": "Ti–Ni", "per_nm2": 12.6, "shortest_and_mean_A": [2.91, 2.93]}], "Bader_charge_of_the_electrode's_nearer_half_e_per_nm2": 2.59, "outermost_non-metals'_mean_Bader_charges_e": {"O": -1.22}, "mean_moment_in_the_electrode's_first_plane_muB": 0.82, "search": "PET-MAD relaxed 2 structures, and DFT tried 2. In J/m² over the chosen one, as the mean of both polarities, they had 0.00, 0.11 in r²SCAN+rVV10, roughly, and 0.00, 0.09 on PET-MAD."}, "top": {"outermost_cations_to_the_electrode's_first_plane_A": 2.22, "that_plane's_buckling_A": 0.48, "outermost_non-metals'_heights_beyond_those_cations_A": {"O": [-0.54, -0.19]}, "contacts_from_the_film_to_the_electrode": [{"pair": "O–Ni", "per_nm2": 3.1, "shortest_and_mean_A": [2.04, 2.04]}, {"pair": "Pb–Ni", "per_nm2": 12.6, "shortest_and_mean_A": [2.62, 2.64]}], "Bader_charge_of_the_electrode's_nearer_half_e_per_nm2": -0.48, "outermost_non-metals'_mean_Bader_charges_e": {"O": -1.2}, "mean_moment_in_the_electrode's_first_plane_muB": 0.64, "search": "PET-MAD relaxed 2 structures, and DFT tried 2. In J/m² over the chosen one, as the mean of both polarities, they had 0.00, 0.21 in r²SCAN+rVV10, roughly, and 0.00, 0.24 on PET-MAD."}}, "r²SCAN+rVV10_structure": {"formula": "Ti8O48Zr8Pb16Ni30", "cell_A": [[5.64, 0.0, 0.0], [0.0, 5.64, 0.0], [0.564, 1.692, 44.821]], "only_these_atoms_are_printed": "those from 0.7 Å inside the outermost cations' planes to 3.7 Å outside", "atoms_x_y_z_A": "Ni 2.81 5.58 -2.71; Ni 1.71 2.07 -2.20; Ni 0.69 4.49 -2.19; Ni 3.90 3.47 -2.19; Ni 4.93 1.04 -2.19; O 1.09 4.40 -0.34; O 1.59 1.70 -0.34; O 4.54 1.20 -0.34; O 4.03 3.89 -0.34; Zr 2.81 5.62 -0.06; Ti 5.63 2.80 0.06; O 0.15 3.06 31.40; O 2.72 5.53 31.75; Pb 0.00 5.56 31.94; Pb 2.67 2.90 31.94; Ni 2.78 5.57 33.79; Ni 3.95 3.28 34.24; Ni 5.09 1.06 34.25; Ni 1.66 2.20 34.26; Ni 0.53 4.41 34.26"}}, "polarised_downwards": {"outcome": "It stays polar, with 88% of the bulk's polarisation across its middle.", "between_the_outermost_cation_planes_A": 31.36, "barriers_at_the_bottom_and_top_eV": {"HSE06's edges on r²SCAN+rVV10's line-up": {"for_electrons": [1.36], "for_holes": [3.45, 2.17]}, "r²SCAN+rVV10": {"for_electrons": [-0.22, 1.05], "for_holes": [3.04, 1.76]}, "PBEsol": {"for_electrons": [-0.21, 0.97], "for_holes": [2.61, 1.44]}, "LDA": {"for_electrons": [-0.22, 0.94], "for_holes": [2.57, 1.41]}, "RPBE": {"for_electrons": [-0.23, 0.99], "for_holes": [2.73, 1.51]}, "PBEsol_on_a_finer_k-mesh": {"for_electrons": [-0.15, 0.98], "for_holes": [2.56, 1.43]}}, "r²SCAN+rVV10_in_the_middle": {"upward_polarisation_of_its_structure_at_no_field_uC_per_cm2": -74.2, "upward_displacement_field_uC_per_cm2": -72.0, "strain_across_the_film_percent": -0.9}, "r²SCAN+rVV10_cation_planes_from_the_bottom": {"height_A": [0.0, 1.95, 4.16, 6.07, 8.37, 10.28, 12.58, 14.5, 16.8, 18.72, 21.02, 22.93, 25.23, 27.14, 29.43, 31.36], "cations'_offset_above_their_layer's_anions_A": [-0.22, -0.3, -0.31, -0.4, -0.31, -0.41, -0.31, -0.41, -0.31, -0.41, -0.31, -0.41, -0.3, -0.39, -0.34, -0.87], "that_offset_in_the_bulk_A": [-0.36, -0.48, -0.36, -0.48, -0.36, -0.48, -0.36, -0.48, -0.36, -0.48, -0.36, -0.48, -0.36, -0.48, -0.36, -0.48], "states_at_the_Fermi_level_per_eV_and_cation": [0.18, 0.028, 0.22, 0.0072, 0.0031, 0.00024, 6.3e-05, 8.4e-06, 3.2e-06, 1e-05, 2.1e-05, 0.00011, 0.00064, 0.0028, 0.023, 0.089], "cations'_mean_Bader_charge_e": [2.16, 1.35, 2.46, 1.4, 2.46, 1.4, 2.46, 1.4, 2.46, 1.4, 2.46, 1.4, 2.46, 1.39, 2.44, 1.23]}, "r²SCAN+rVV10_interfaces": {"bottom": {"outermost_cations_to_the_electrode's_first_plane_A": 1.91, "that_plane's_buckling_A": 0.58, "outermost_non-metals'_heights_beyond_those_cations_A": {"O": [-0.22, -0.22, -0.21, -0.21]}, "contacts_from_the_film_to_the_electrode": [{"pair": "O–Ni", "per_nm2": 12.6, "shortest_and_mean_A": [2.04, 2.05]}, {"pair": "Zr–Ni", "per_nm2": 15.7, "shortest_and_mean_A": [2.33, 2.86]}, {"pair": "Ti–Ni", "per_nm2": 12.6, "shortest_and_mean_A": [2.59, 2.59]}], "Bader_charge_of_the_electrode's_nearer_half_e_per_nm2": -0.19, "outermost_non-metals'_mean_Bader_charges_e": {"O": -1.26}, "mean_moment_in_the_electrode's_first_plane_muB": 0.68, "search": "PET-MAD relaxed 2 structures, and DFT tried 2. In J/m² over the chosen one, as the mean of both polarities, they had 0.00, 0.11 in r²SCAN+rVV10, roughly, and 0.00, 0.09 on PET-MAD."}, "top": {"outermost_cations_to_the_electrode's_first_plane_A": 2.41, "that_plane's_buckling_A": 0.25, "outermost_non-metals'_heights_beyond_those_cations_A": {"O": [0.31, 1.42]}, "contacts_from_the_film_to_the_electrode": [{"pair": "O–Ni", "per_nm2": 15.7, "shortest_and_mean_A": [1.91, 2.0]}, {"pair": "Pb–Ni", "per_nm2": 12.6, "shortest_and_mean_A": [2.75, 2.77]}], "this_face_has_reacted": "The electrode took 1 of the film's O in each cell, against 2 of its cations in a plane.", "Bader_charge_of_the_electrode's_nearer_half_e_per_nm2": 2.67, "outermost_non-metals'_mean_Bader_charges_e": {"O": -1.18}, "mean_moment_in_the_electrode's_first_plane_muB": 0.74, "search": "PET-MAD relaxed 2 structures, and DFT tried 2. In J/m² over the chosen one, as the mean of both polarities, they had 0.00, 0.21 in r²SCAN+rVV10, roughly, and 0.00, 0.24 on PET-MAD."}}, "r²SCAN+rVV10_structure": {"formula": "O48Pb16Ti8Zr8Ni30", "cell_A": [[5.64, 0.0, 0.0], [0.0, 5.64, 0.0], [0.564, 1.692, 44.087]], "only_these_atoms_are_printed": "those from 0.7 Å inside the outermost cations' planes to 3.7 Å outside", "atoms_x_y_z_A": "Ni 4.61 5.05 -3.61; Ni 2.21 3.85 -3.61; Ni 3.42 1.81 -3.61; Ni 1.01 0.61 -3.61; Ni 5.63 2.83 -3.51; Ni 2.81 0.01 -2.38; Ni 0.66 4.52 -1.80; Ni 1.68 2.15 -1.80; Ni 3.94 3.50 -1.79; Ni 4.96 1.13 -1.79; Zr 2.82 0.00 -0.05; Ti 5.64 2.82 0.05; O 3.96 3.87 0.21; O 1.05 4.50 0.21; O 4.58 1.15 0.22; O 1.67 1.77 0.22; Pb 5.57 5.62 31.36; Pb 2.82 2.71 31.37; O 2.92 0.10 31.68; O 5.63 2.83 32.79; Ni 2.81 0.02 33.58; Ni 1.65 2.31 33.82; Ni 0.53 4.50 33.82; Ni 3.97 3.37 33.82; Ni 5.10 1.17 33.83"}}, "notes_on_the_results": {"doubts": ["With the film polarised downwards, the top face reacted in the search and isn't abrupt, as the electrode took 1 of the film's O in each cell, against 2 of its cations in a plane.", "With the film polarised downwards, in r²SCAN+rVV10 a band edge at a face is past the Fermi level, so carriers have spilled into the film. "]}, "run_times": ["r²SCAN+rVV10 relaxation of the film's bulk crystal in VASP (10 atoms): 1,257 s on 32 vCPUs (AMD EPYC).", "r²SCAN+rVV10, PBEsol, LDA, RPBE, TASK band edges of the film's bulk crystal in VASP (10 atoms): 85 s on 32 vCPUs (Intel Xeon).", "r²SCAN+rVV10, HSE06 band edges of the film's bulk crystal in VASP (10 atoms): 693 s on 32 vCPUs (Intel Xeon).", "r²SCAN+rVV10 Berry phases and PBEsol optical permittivity of the film's bulk crystal in VASP (10 atoms): 936 s on 32 vCPUs (AMD EPYC).", "r²SCAN+rVV10 relaxation of an electrode's bulk crystal in VASP (4 atoms): 412 s on 16 vCPUs (AMD EPYC).", "search for an interface's structure with the learned potential PET-MAD, 4 runs (64 to 66 atoms): 55 to 76 s each on 8 vCPUs (AMD EPYC, Intel Xeon).", "first relaxation of a capacitor with the learned potential PET-MAD, 6 runs (74 to 110 atoms): 14 to 22 s each on 8 vCPUs (AMD EPYC, Intel Xeon).", "r²SCAN+rVV10 relaxation of a capacitor in VASP, with steps from PET-MAD, 4 runs (74 to 76 atoms): 5,817 to 7,425 s each on 32 vCPUs (AMD EPYC, Intel Xeon).", "r²SCAN+rVV10 relaxation of a capacitor in VASP, with no result as it ran out of memory, 3 runs: 51 to 70 s each on 32 vCPUs (AMD EPYC, Intel Xeon).", "r²SCAN+rVV10 relaxation of a capacitor in VASP, with steps from PET-MAD, 4 runs (110 atoms): 14,033 to 22,155 s each on 60 vCPUs (AMD EPYC, Intel Xeon).", "r²SCAN+rVV10 relaxation of a capacitor in VASP, with no result as it stopped with an error, 3 runs: 61 to 152 s each on 32 vCPUs (AMD EPYC, Intel Xeon).", "r²SCAN+rVV10 single point of a capacitor in VASP, with no result as it ran out of memory: 116 s on 32 vCPUs (AMD EPYC).", "r²SCAN+rVV10 single point of a capacitor in VASP, with Bader charges by critic2, 2 runs (110 atoms): 6,023 to 7,596 s each on 60 vCPUs (AMD EPYC, Intel Xeon).", "single points of a capacitor in VASP, with no result as it ran out of memory, 4 runs: 48 to 93 s each on 32 vCPUs (AMD EPYC, Intel Xeon).", "PBEsol, LDA, RPBE single points of a capacitor in VASP, 2 runs (110 atoms): 5,736 to 6,731 s each on 60 vCPUs (Intel Xeon).", "single points of a capacitor in VASP, with no result as it stopped with an error, 4 runs: 18 to 63 s each on 32 vCPUs (AMD EPYC, Intel Xeon).", "PBEsol single point of a capacitor in VASP, 2 runs (110 atoms): 7,954 to 10,617 s each on 60 vCPUs (AMD EPYC, Intel Xeon).", "single points of a capacitor in VASP, with no result, 2 runs: 4,877 to 5,741 s each on 60 vCPUs (AMD EPYC).", "r²SCAN+rVV10 band edges and Berry phase of a crystal that repeats the film's middle in VASP, 2 runs (10 atoms): 144 to 146 s each on 32 vCPUs (AMD EPYC).", "r²SCAN+rVV10 single point of a capacitor in VASP, with no result as it stopped with an error, 2 runs: 59 to 234 s each on 32 vCPUs (AMD EPYC)."]}